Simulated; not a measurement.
{"formula": "Sc2Pd9Ag", "space_group": "P4/mmm", "property": "relaxed structure and formation energy", "method": {"name": "r²SCAN", "program": "dft", "known_error": "On alloys and other crystals with few anions or none in our tests, it missed measured formation enthalpies by 0.05 eV per atom and volumes by 1.5% on average. Its competing phases and elements may have used any of our builds. Put on one zero, their energies agreed within 0.13 meV per atom in nine of ten, but about one magnetic run in fifty ended in another state."}, "notes": ["A learned potential took the relaxation's first steps, and DFT finished it. No distortion of lower symmetry was looked for, except any that an order of spins or orbitals brings, so the crystal may be unstable against one.", "The hull is built from a list of measured and predicted phases of these elements, in the same method. Most of those were relaxed by a learned potential and then loosely by DFT, which in a few left the potential's cell as it was.", "In our tests the cohesive energies of 22 transition metals missed by 0.4 eV per atom on average, and a compound carries its elements' errors in proportion.", "The states at the Fermi level are averaged over about 0.1 eV.", "A label such as Pd1 counts that element's sites, in the structure's order.", "The formation energy is relative to hcp Sc (ferromagnetic in r²SCAN, unlike the real metal; the moments lower that metal by about 40 meV per Sc atom), fcc Pd (ferromagnetic in r²SCAN, unlike the real metal; the moments lower that metal by about 10 meV per Pd atom) and fcc Ag.", "Our list of phases has no other structure of this formula, so none was compared."], "values": {"formation_energy_eV_per_atom": -0.588, "energy_above_hull_meV_per_atom": 18, "cohesive_energy_eV_per_atom": 4.57, "band_gap_eV": 0.0, "states_at_fermi_level_per_eV_per_atom": 0.85, "unenhanced_sommerfeld_coefficient_mJ_per_K2_per_mol_of_atoms": 2.0, "density_g_per_cm3": 10.23, "volume_Å3_per_atom": 15.64, "magnetic_order": "none", "dimensions_of_bonding": 3, "is_polar": false, "nearest_neighbours_Å": {"Sc–Pd": 2.78, "Pd–Ag": 2.8, "Pd–Pd": 2.8}, "neighbours": {"Sc": "12 Pd (4 at 2.78, 4 at 2.80 and 4 at 2.82 Å) [cuboctahedron]", "Pd1": "4 Ag at 2.80 Å and 8 Pd at 2.83 Å [cuboctahedron]", "Pd2": "8 Pd at 2.80 Å and 4 Sc at 2.82 Å [cuboctahedron]", "Pd3": "8 Pd at 2.80 Å and 4 Sc at 2.80 Å [cuboctahedron]", "Pd4": "2 Sc at 2.78 Å, 8 Pd (6 at 2.80 and 2 at 2.83 Å) and 2 Ag at 2.83 Å [cuboctahedron]", "Ag": "12 Pd (4 at 2.80 and 8 at 2.83 Å) [cuboctahedron]"}, "shortest_distances_of_other_pairs_Å": {"Sc–Ag": 3.96, "Sc–Sc": 3.96, "Ag–Ag": 3.96}, "lowest_mixture_of_other_formulas": [{"formula": "ScPd5", "space_group": "Cmmm", "share_of_atoms": 0.667, "formation_energy_eV_per_atom": -0.607, "structure_is_from": "OQMD"}, {"formula": "ScPd3", "space_group": "Pm-3m", "share_of_atoms": 0.222, "formation_energy_eV_per_atom": -0.867, "structure_is_from": "the Materials Project"}, {"formula": "PdAg3", "space_group": "P4/mmm", "share_of_atoms": 0.111, "formation_energy_eV_per_atom": -0.075, "structure_is_by_analogy": true}], "energy_above_that_mixture_meV_per_atom": 18}, "structure": {"cell": {"a": 3.965, "c": 11.937}, "sites": [["Sc", "2g", 0, 0, 0.3315], ["Pd", "1c", 0.5, 0.5, 0], ["Pd", "2e", 0, 0.5, 0.5], ["Pd", "2h", 0.5, 0.5, 0.3347], ["Pd", "4i", 0, 0.5, 0.1687], ["Ag", "1a", 0, 0, 0]], "relaxed_in": "r²SCAN", "before_relaxation": {"source": "a calculated one from the Alexandria database", "space_group": "P4/mmm", "cell": {"a": 3.996, "c": 12.088}, "sites": [["Sc", "2g", 0, 0, 0.3314], ["Pd", "1c", 0.5, 0.5, 0], ["Pd", "2e", 0, 0.5, 0.5], ["Pd", "2h", 0.5, 0.5, 0.3346], ["Pd", "4i", 0, 0.5, 0.1689], ["Ag", "1a", 0, 0, 0]]}}, "notes_on_the_results": {"notes": ["The relaxed crystal is itself among the listed phases, one from Alexandria.", "No lower state came from starting with parallel or opposed spins."]}, "run_times": {"relaxation_and_ground_state": ["The learned potential PET-MAD, first guess at the structure, which DFT may not use (12 atoms): 10 s on 4 vCPUs (Intel Xeon).", "r²SCAN single point, 17 runs (12 atoms): from 11 s (243 k-points, light settings) to 31 s (243 k-points, spin-polarised, light settings) on 4 vCPUs (AMD EPYC), summing to 5.6 min.", "r²SCAN single point, 5 runs (spin-polarised, light settings): from 12 s (24 atoms, 98 k-points) to 25 s (24 atoms, 100 k-points) on 16 vCPUs (AMD EPYC), summing to 86 s.", "r²SCAN relaxation, 2 runs (12 atoms, 5 steps): 12 s (196 k-points) and 12 s (486 k-points) on 16 vCPUs (AMD EPYC).", "r²SCAN single point with band energies (12 atoms, 256 k-points, bands at 126 k-points): 13 s on 16 vCPUs (AMD EPYC).", "Together these used 56 vCPU-minutes."]}}